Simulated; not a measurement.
{"formula": "MgHgZn2S4", "space_group": "I-42m", "property": "infrared spectrum", "method": {"name": "r²SCAN, from the harmonic vibrations at Γ and the Born charges", "program": "dft", "known_error": "In our tests of r²SCAN on 200 measured infrared and Raman lines of 41 crystals, half of the frequencies were within 1.6% and nine in ten within 7%, soft ones worst, but no intensity was compared with a measurement."}, "notes": ["By symmetry, the optical modes are 2A1 + 2B1, seen in Raman spectra alone; 4B2 + 6E, seen in both Raman and infrared spectra; and A2, seen in neither.", "Only a few kinds of bond are examined in naming a mode's motion, so it may also stretch others.", "The lines are at their harmonic, transverse frequencies. Stability away from Γ wasn't calculated. Intensities are areas, averaged over directions and for a mole of the formula as it's written. A relative one has the largest as 100, and is null where symmetry forbids the line. Brackets give the direction of the field that is absorbed. Only the main shares of the kinetic energy are given.", "The values leave out spin–orbit coupling.", "The remaining notes are on the crystal's structure and ground state.", "The gap in r²SCAN is typically 20 to 30% too narrow, by our tests."], "values": {"infrared_active_lines": 10, "strongest_line_cm-1": 258, "its_intensity_km_per_mol": 937, "total_intensity_km_per_mol": 2562, "highest_polar_longitudinal_frequency_cm-1": 400, "lines": [{"frequency_cm-1": 53, "symmetry": "E (⊥ c)", "relative_intensity": 1, "raman_active": true, "kinetic_energy": "Hg 49%, Zn 37%"}, {"frequency_cm-1": 69, "symmetry": "B2 (∥ c)", "relative_intensity": 2, "raman_active": true, "kinetic_energy": "Hg 51%, S 22%"}, {"frequency_cm-1": 97, "symmetry": "B1", "relative_intensity": null, "raman_active": true, "kinetic_energy": "Zn 89%"}, {"frequency_cm-1": 122, "symmetry": "E (⊥ c)", "relative_intensity": 3, "raman_active": true, "kinetic_energy": "Zn 53%, S 27%, Mg 20%"}, {"frequency_cm-1": 186, "symmetry": "E (⊥ c)", "relative_intensity": 14, "raman_active": true, "kinetic_energy": "Zn 50%, S 28%"}, {"frequency_cm-1": 222, "symmetry": "B2 (∥ c)", "relative_intensity": 10, "raman_active": true, "kinetic_energy": "Zn 55%, S 24%, Mg 18%"}, {"frequency_cm-1": 258, "symmetry": "E (⊥ c)", "relative_intensity": 100, "raman_active": true, "kinetic_energy": "S 70%, Zn 17%", "motion": "stretches Zn–S"}, {"frequency_cm-1": 263, "symmetry": "B2 (∥ c)", "relative_intensity": 52, "raman_active": true, "kinetic_energy": "S 81%"}, {"frequency_cm-1": 276, "symmetry": "A1", "relative_intensity": null, "raman_active": true, "kinetic_energy": "S 100%"}, {"frequency_cm-1": 284, "symmetry": "E (⊥ c)", "relative_intensity": 20, "raman_active": true, "kinetic_energy": "S 84%, Zn 15%", "motion": "stretches Zn–S"}, {"frequency_cm-1": 291, "symmetry": "A2", "relative_intensity": null, "raman_active": false, "kinetic_energy": "S 100%", "motion": "stretches Zn–S"}, {"frequency_cm-1": 301, "symmetry": "B1", "relative_intensity": null, "raman_active": true, "kinetic_energy": "S 89%", "motion": "stretches Zn–S"}, {"frequency_cm-1": 307, "symmetry": "A1", "relative_intensity": null, "raman_active": true, "kinetic_energy": "S 100%"}, {"frequency_cm-1": 343, "symmetry": "E (⊥ c)", "relative_intensity": 44, "raman_active": true, "kinetic_energy": "S 51%, Mg 49%", "motion": "stretches Mg–S"}, {"frequency_cm-1": 375, "symmetry": "B2 (∥ c)", "relative_intensity": 26, "raman_active": true, "kinetic_energy": "Mg 54%, S 46%", "motion": "stretches Mg–S"}]}, "structure": {"cell": {"a": 5.544, "c": 11.337}, "sites": [["Mg", "2a", 0, 0, 0], ["Hg", "2b", 0, 0, 0.5], ["Zn", "4d", 0, 0.5, 0.25], ["S", "8i", 0.2406, 0.2406, 0.1358]], "relaxed_in": "r²SCAN", "starting_structure": "a calculated one from the Alexandria database"}, "ground_state": {"method": "r²SCAN", "program": "dft", "energy_above_hull_meV_per_atom": 31, "magnetic_order": "none"}, "notes_on_the_results": {"notes": ["The Born charges, as means over directions and each element's atoms, are 1.96 for Mg, 2.40 for Hg, 2.05 for Zn and −2.11 for S."]}, "run_times": {"this_property": ["r²SCAN DFPT Γ-point phonons, permittivity and Born charges with their ground state (8 atoms, 5×5×5 k-mesh, further k-points of its own for the field's response): 35 s on 16 vCPUs (AMD EPYC)."]}}